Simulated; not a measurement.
{"formula": "Sn3Sb8", "space_group": "R-3m", "property": "Bader charges", "method": {"name": "r²SCAN+rVV10, with Bader's analysis of the density", "program": "our DFT code", "known_error": "In our tests on over 100 crystals, our DFT code's and VASP's mean charges of an element differed by 0.01 e in the median, and by about 0.3 e at most, in perchlorates, where our DFT code's match a calculation with all the electrons."}, "notes": ["Sites are numbered by element in the order of the structure's list, and are given only where an element's atoms differ by 0.05 e or more.", "A Bader charge is not an oxidation state: in a salt it's usually smaller, and in an alloy it also counts how the atoms share the space.", "Our own script averages the atoms' charges, and gives any maximum of the density on a bond between two like atoms of a non-metal or metalloid to those atoms.", "Electrons between the atoms, as in an electride, count as an atom's unless the density has a maximum there.", "The values leave out spin–orbit coupling."], "structure": {"cell": {"a": 4.37, "c": 59.207}, "sites": [["Sn", "3a", 0, 0, 0], ["Sn", "6c", 0, 0, 0.2763], ["Sb", "6c", 0, 0, 0.0919], ["Sb", "6c", 0, 0, 0.1795], ["Sb", "6c", 0, 0, 0.364], ["Sb", "6c", 0, 0, 0.451]], "relaxed_in": "r²SCAN+rVV10", "starting_structure": "a calculated one from the Alexandria database"}, "values": {"mean_charges_e": {"Sn": 0.38, "Sb": -0.14}, "charges_of_unlike_sites_e": {"Sn1": 0.45, "Sn2": 0.34, "Sb1": -0.09, "Sb2": 0.0, "Sb3": -0.49, "Sb4": 0.02}, "mean_basin_volumes_Å3": {"Sn": 26.4, "Sb": 30.9}}, "ground_state": {"method": "r²SCAN+rVV10", "program": "our DFT code", "energy_above_hull_meV_per_atom": 13, "magnetic_order": "none"}, "run_times": {"this_property": ["Our DFT code, r²SCAN+rVV10 single point with Bader charges (11 atoms, 361 k-points): 11 s on 16 vCPUs (AMD EPYC)."]}}